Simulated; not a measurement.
{"formula": "C8H8ClN3O5Ru", "space_group": "P-1", "property": "Bader charges", "method": {"name": "r²SCAN+rVV10, with Bader's analysis of the density", "program": "our DFT code", "known_error": "In our tests on over 100 crystals, our DFT code's and VASP's mean charges of an element differed by 0.01 e in the median, and by about 0.3 e at most, in perchlorates, where our DFT code's match a calculation with all the electrons."}, "notes": ["Sites are numbered by element in the order of the structure's list, and are given only where an element's atoms differ by 0.05 e or more.", "A Bader charge is not an oxidation state: in a salt it's usually smaller, and in an alloy it also counts how the atoms share the space.", "Our own script averages the atoms' charges, and gives any maximum of the density on a bond between two like atoms of a non-metal or metalloid to those atoms.", "The remaining notes are on the crystal's structure and ground state.", "In a crystal of molecules, the gap in r²SCAN+rVV10 was typically 35 to 45% narrower than by G₀W₀ in our tests."], "values": {"mean_charges_e": {"Ru": 1.14, "C": 0.81, "O": -1.1, "N": -1.09, "H": 0.22, "Cl": -0.62}, "charges_of_unlike_sites_e": {"C1": 1.05, "C2": 1.01, "C3": 0.63, "C4": 1.06, "C5": 1.41, "C6": 0.42, "C7": 0.41, "C8": 0.47, "O1": -1.14, "O2": -1.2, "O3": -1.18, "O4": -1.25, "O5": -0.73, "N1": -1.33, "N2": -1.28, "N3": -0.65, "H1": 0.52, "H2": 0.05, "H3": 0.04, "H4": 0.17, "H5": 0.18, "H6": 0.09, "H7": 0.65, "H8": 0.08}, "mean_basin_volumes_Å3": {"Ru": 13.0, "C": 9.1, "O": 17.2, "N": 12.0, "H": 5.1, "Cl": 29.6}}, "structure": {"cell": {"a": 6.274, "b": 7.887, "c": 11.509, "alpha": 95.46, "beta": 89.7, "gamma": 93.92}, "sites": [["Ru", "2i", 0.0169, 0.2162, 0.2334], ["C", "2i", 0.0065, 0.4379, 0.6489], ["C", "2i", 0.1668, 0.2836, 0.105], ["C", "2i", 0.1864, 0.5079, 0.3975], ["C", "2i", 0.1998, 0.8972, 0.8602], ["C", "2i", 0.1893, 0.0061, 0.225], ["C", "2i", 0.263, 0.737, 0.128], ["C", "2i", 0.2807, 0.2968, 0.6933], ["C", "2i", 0.2935, 0.4556, 0.7548], ["O", "2i", 0.1307, 0.8799, 0.1424], ["O", "2i", 0.2639, 0.3255, 0.0263], ["O", "2i", 0.3388, 0.9643, 0.9144], ["O", "2i", 0.3425, 0.9925, 0.2891], ["O", "2i", 0.4079, 0.2956, 0.4002], ["N", "2i", 0.0992, 0.2885, 0.6278], ["N", "2i", 0.1233, 0.5417, 0.7264], ["N", "2i", 0.2323, 0.3563, 0.3566], ["H", "2i", 0.045, 0.1887, 0.57], ["H", "2i", 0.1878, 0.6503, 0.0587], ["H", "2i", 0.2676, 0.6747, 0.2084], ["H", "2i", 0.2844, 0.5848, 0.463], ["H", "2i", 0.3826, 0.1917, 0.6906], ["H", "2i", 0.4124, 0.5114, 0.8169], ["H", "2i", 0.4054, 0.1736, 0.3639], ["H", "2i", 0.4242, 0.7791, 0.1033], ["Cl", "2i", 0.1643, 0.882, 0.5945]], "relaxed_in": "r²SCAN+rVV10", "starting_structure": "a measured one from the Crystallography Open Database"}, "ground_state": {"method": "r²SCAN+rVV10", "program": "our DFT code", "energy_above_hull_meV_per_atom": 246, "magnetic_order": "none"}, "run_times": {"this_property": ["Our DFT code, r²SCAN+rVV10 single point with Bader charges (52 atoms, 80 k-points): 82 s on 16 vCPUs (Intel Xeon)."]}}